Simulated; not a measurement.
{"formula": "Y8ZnSe4S3", "space_group": "R-3m", "property": "plasma frequency and Fermi velocity", "method": {"name": "r²SCAN", "program": "The DFT code and BoltzTraP2 26.3.1", "known_error": "In our tests on 28 metals, its plasma frequencies missed the measured ones by 13% in the median and were mostly too high, most of all in the magnets Fe and FeSn, at 1.7 and 2.6 times the measured."}, "notes": ["BoltzTraP2 interpolated the bands from 1156 irreducible k-points. The sums over the Fermi surface are at 300 K, without spin–orbit coupling. The plasma frequency is Drude's, unscreened. All electrons are taken to have one mean free path λ, which isn't calculated. Correlations that make electrons heavier are left out."], "values": {"plasma_frequency_eV": 3.42, "rms_fermi_velocity_1e5_m_per_s": 4.71, "resistivity_times_mean_free_path_1e-16_ohm_m2": 21.7, "lowest_plasma_frequency_eV": 2.92, "highest_plasma_frequency_eV": 3.65, "resistivity_times_mean_free_path_along_best_axis_1e-16_ohm_m2": 19.1, "resistivity_times_mean_free_path_along_worst_axis_1e-16_ohm_m2": 29.9}, "structure": {"cell": {"a": 8.013, "c": 19.91}, "sites": [["Y", "6c", 0, 0, 0.2567], ["Y", "18h", 0.1677, 0.8323, 0.5887], ["Zn", "3a", 0, 0, 0], ["Se", "3b", 0, 0, 0.5], ["Se", "9d", 0.5, 0, 0.5], ["S", "9e", 0.5, 0, 0]], "relaxed_in": "r²SCAN", "starting_structure": "a calculated one from the Alexandria database"}, "ground_state": {"method": "r²SCAN", "program": "dft", "energy_above_hull_meV_per_atom": 9, "magnetic_order": "none"}, "notes_on_the_results": {"notes": ["The plasma frequency is 3.65 eV in the ab plane and 2.92 along c, with a root mean square of 3.42. On their own k-mesh, these sums have 0.46 states per eV and atom at the Fermi level.", "The resistivity times λ is 19.1 × 10⁻¹⁶ Ω m² in the ab plane and 29.9 along c, with a harmonic mean of 21.7."]}, "run_times": {"this_property": ["r²SCAN single point with band energies, 9 runs (16 atoms, 5×5×5 k-mesh): from 10 s (bands at 32 k-points) to 70 s (bands at 1,156 k-points) on 16 vCPUs (AMD EPYC), summing to 4.3 min.", "BoltzTraP2, band interpolation and Boltzmann transport, 5 runs (16 atoms, 6 bands): from 2 s (32 irreducible k-points) to 10 s (1,156 irreducible k-points) on 4 vCPUs (AMD EPYC), summing to 23 s.", "Together these used 70 vCPU-minutes."]}}